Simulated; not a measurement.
{"film": "amorphous In–Zn oxide (In:Zn = 1:2)", "defect": "one Cl in place of an O", "series": "Cl atoms in place of O in amorphous In–Zn oxide (In:Zn = 1:2), from site to site", "method": "Plane-wave PAW DFT in our DFT code, at the one k-point (¼, ¼, ¼) and at the film's own fixed lattice. r²SCAN found the structures, with the middle of a smooth cutoff at 330 eV in the searches and then at 540 eV. HSE06, DD-PBE0 and HISS are single points at those structures, at 510 eV. DD-PBE0 has 1/ε∞ = 0.249 of exact exchange, by the film's calculated ε∞, and HISS is a double range-separated hybrid. An even number of electrons was relaxed without spin, and then tested for a lower magnetic state in r²SCAN, but not in the hybrids. \"HSE06, relaxed\" is no single point, but has each structure converged again in HSE06. At each charge DFT relaxed starting structures about the site. Where a first round of those gave a form of the wanted sort, with an even number of electrons, a learned potential proposed more. The lowest form of that sort was taken, which needn't be the lowest in the cell. Where hops were searched, it then settled, step by step, into any lower minimum that it reaches with its charge kept, either over less than 0.2 eV or, if that minimum is no hop away, by a way no higher than its lowest hop. The film wasn't annealed about it. At +1 it's the ion Cl⁻ at the chosen O's site, or within 2.5 Å of it. At −1, r²SCAN searched for a form that traps two further electrons on metals, of which one lies within 4.2 Å of that site or of the ion. Where there is none, or the level (+1/−1) lies over the conduction edge, it's a shallow donor as far as this search shows, and any such trap is at most metastable. Its starts had the ion at or beside its site, so that form and level are for an ion that has had no time to diffuse away. Parting into a neutral vacancy and a distant ion is often lower, and is estimated apart, where both were calculated. That adds the vacancy's formation energy to that of the added ion that is its cell's lowest in r²SCAN, with no interaction or barrier. Charge 0 wasn't searched, since all three traps of one electron that we tested gave it to the band in a larger cell. A formation energy has the Fermi level at the same method's conduction edge, counts Cl from ½Cl₂ and O from ½O₂ at rest, and has Kumagai and Oba's correction for a charge's images. A level (q/q′) is the Fermi level at which those charges' lowest forms tie. Unless they say otherwise, levels are counted from the same method's conduction edge in the perfect cell, with its atoms at rest, so a positive one is in the band. The valence edge is that cell's highest filled level, and a level under it means that the holes would rather be in the band. Two charges' forms may lie at different places, and what is calculated from both then includes the energy of that move. The edges are from a 2×2×2 mesh through Γ. Electrons that spread over more than a quarter of the atoms are the band's, and give no value. Atoms' charges and spins, lengths and harmonic wavenumbers are r²SCAN's, the last with all but the defect's own atoms held. A free energy adds the ideal gases, those atoms' modes and an O₂'s spin states, less the chosen O's three modes for each O of the film that those atoms include or replace, and no other change in the film's vibrations or edges. To see whether the glass itself had relaxed, each of r²SCAN's forms was undone and relaxed, which can miss a gain. A form one hop away wasn't, and may include one. It's the end of a hop that was recorded, and others may end lower. In, Ga and Zn count as bonded to O, F or N within 2.65, 2.35 and 2.5 Å, and to Cl within 0.35 more. Two anions are bonded within 2.1 Å, or 2.3 with Cl. A metal's count of O leaves out an added O₂. Its bond to O is broken or made if it passes that length by 0.15 Å on both sides. Coordinates are in Å from the middle of the defect's anions, or from the O that has most of a lone hole, as are a form's distances to the chosen site and to other forms. The film's change leaves out any atom that is added or taken out, with its bonds.", "film's_making": "The film is modelled by 7 cubic, periodic and stoichiometric cells of 156 atoms, with no surface and no hydrogen of their own. A learned potential cooled each from a melt, at 10 K/ps from 1,900 to 700 K, at no pressure. 1 more of this film's cells was dropped for beginning to crystallise. r²SCAN relaxed the cells to zero pressure, though a cube keeps a shear stress of about 1 GPa, and aged them: it put a vacancy (neutral, and +2) or a proton at each O, or a hydride beside each metal atom, relaxed, undid that and relaxed again, and kept any form that was over 0.04 eV lower with no O–O or metal–metal bond. A wider search can still find lower ones. A sputtered or ALD film isn't made so, and its structure may differ.", "known_errors": "At 30 sites of ten such defects in three compositions, r²SCAN's search was repeated with up to twice the starts and other random shakes. Of their 55 forms, 51 kept their energy within 0.05 eV. The other four differed by 0.3 to 0.5 eV (20 to 35% of r²SCAN's mean gap), two each way, so a search can miss a lower form. The two that fell were among the five traps beside F or Cl, so the level (+1/−1) may well be too high, there by 0.15 eV. In cells four times as large, relaxed again in r²SCAN at the lower cutoff and with no new search, 55 formation energies moved by 0.13 eV, and 39 levels by 0.12 (root mean squares; both about 9% of that gap). Those of charged added O, of two holes and of two trapped electrons moved by up to 0.5. At the same structures, 16 r²SCAN levels differed in VASP by 0.04 eV, and 47 formation energies by 0.08 (root mean squares; 3 and 6% of that gap). At 15 sites this defect's formation energy at +1 was higher there, by 0.13 eV (9%) on average, for a reason that we haven't traced. From each method's conduction edge, 27 two-electron levels of added O, and of N, F or Cl in an O's place, lay on average 0.60 eV higher in r²SCAN than in the RPA with G₀W₀'s edge, and 0.42 higher in HSE06 (20 and 14% of G₀W₀'s gap). DD-PBE0's and HISS's differed from the RPA's by 2 and 4% of it (root mean squares).", "lab_check": "No energy or level of this defect in an amorphous film was compared with a measurement, so those and their trends with composition are unchecked. In crystals, the enthalpies of making ZnCl₂, GaCl₃ and InCl₃ from their metals' oxides and Cl₂, with O₂ given off, were compared with measured ones, at 298 K and with r²SCAN's harmonic modes. HSE06's were 0.06 eV off for each Cl (a root mean square; 25% of these small enthalpies), within our bar of 0.2 eV, r²SCAN's 28%, DD-PBE0's 24% and HISS's 9%. HSE06's changes between metals were off by 12% of the measured changes, within our bar of 50%. None has dispersion, which would lower these open crystals, so errors may cancel there. HSE06's gap of amorphous InGaZnO₄ is 21% under measured ones, and DD-PBE0's and HISS's are 8 to 9% over.", "cell": {"atoms": "In24 Zn48 O84", "side_Å": 12.48, "film's_density_g/cm³": 6.17}, "site": "cell 5, site 74 (InZn3), an O that was chosen at random, apart from its cell's others", "that_O_in_the_perfect_film": {"its_metals_(and_how_many_O_each_has)": "Zn at 1.92 Å (4 O), Zn at 1.99 Å (4 O), Zn at 2.08 Å (5 O), In at 2.10 Å (4 O)", "Bader_charge_e": -1.29, "electron's_potential_energy_over_the_mean_at_O_eV": -0.4, "atoms_within_3.5_Å_of_it_xyz": "O 0.00 0.00 0.00; Zn 1.66 -0.66 -0.71; Zn 0.77 1.32 1.27; Zn -0.37 -1.52 1.37; In -1.62 0.18 -1.32; O 1.96 -1.62 1.08; O -1.64 -0.10 2.23; O -0.51 2.72 1.20; O -1.36 -1.56 -2.37; O 1.39 -2.39 -1.56; O -1.17 1.95 -2.31; O -3.17 0.81 -0.14; O 3.03 0.58 -1.12; In -2.35 1.85 1.59; O 1.18 0.75 3.11; O -1.00 -3.23 0.44; Zn -0.45 -3.10 -1.42"}, "cell's_gap_eV": {"r²SCAN": 0.97, "HSE06": 2.05, "DD-PBE0": 2.73, "HISS": 2.95, "HSE06, relaxed": 2.1}, "calculated_static_permittivity_in_the_correction": 14.1, "charges": [{"charge": "+1", "starting_structures": "26", "it_is": "a chloride ion", "its_anions": [{"atom": "Cl", "its_metals_(and_how_many_O_each_has)": "Zn at 2.28 Å (3 O), Zn at 2.37 Å (3 O), In at 2.93 Å (5 O)", "Bader_charge_e": -0.68}], "from_the_chosen_site_Å": 0.77, "film's_change": {"furthest_move": "In by 1.08 Å", "move_over_0.5_Å": "1 In, 1 O and 1 Zn", "bonds_broken": "1 In–O and 2 Zn–O", "bonds_made": "2 In–O and 3 Zn–O"}, "atoms_within_3.5_Å_xyz": "Cl 0.00 0.00 0.00; Zn 1.78 -1.33 -0.53; Zn 0.88 1.03 1.94; O -1.20 1.34 -2.24; In -2.38 -0.25 -1.68; Zn -0.31 -2.32 1.77; In -0.69 2.83 -0.76; O -1.50 -0.95 2.53; O 1.74 -2.21 1.29; In -2.25 0.97 1.90; O -3.17 0.02 0.19; O -0.63 2.11 2.34; O -1.39 -2.10 -2.05; O 3.16 -0.09 -0.81; O 2.26 2.10 1.19; Zn 2.67 1.93 -0.73", "its_own_atoms'_wavenumbers_cm⁻¹": [266, 225, 134], "formation_energy_eV": {"r²SCAN": 1.06, "HSE06": 1.3, "DD-PBE0": 1.59, "HISS": 1.61, "HSE06, relaxed": 1.34}, "of_which_the_images'_correction_in_r²SCAN_eV": 0.07, "to_add_for_a_free_energy_eV": {"against": "1 bar of Cl₂ and 0.2 bar of O₂"}}, {"charge": "−1", "starting_structures": "43, of which 32 shared their charge with a band, or had no bond to hold it", "it_is": "a chloride ion, with two electrons trapped near it", "its_anions": [{"atom": "Cl", "its_metals_(and_how_many_O_each_has)": "Zn at 2.19 Å (2 O), Zn at 2.66 Å (4 O), Zn at 2.71 Å (4 O)", "Bader_charge_e": -0.68}], "trapped_electrons": {"of_the_highest_filled_level": "Zn with 2 O has 16% (and gains 0.49 e), Zn with 3 O has 15% (and gains 0.47 e)", "closest_of_those_metals": "Zn–Zn at 2.35 Å, against 2.94 in the perfect film"}, "from_the_chosen_site_Å": 2.3, "film's_change": {"furthest_move": "In by 1.01 Å", "move_over_0.5_Å": "2 In, 1 Zn and 3 O", "bonds_broken": "1 In–O and 2 Zn–O", "bonds_made": "3 In–O and 4 Zn–O"}, "atoms_within_3.5_Å_xyz": "Cl 0.00 0.00 0.00; Zn 0.79 0.43 2.00; Zn -1.56 -0.70 -2.04; Zn 0.93 -2.27 -1.14; O -2.37 -1.33 -0.29; Zn 2.75 0.53 -0.62; O -0.48 0.86 -2.74; O 2.13 -0.86 -1.84; O 2.52 0.97 1.22; O -1.96 2.28 -0.27; Zn -1.35 -2.68 0.72; In -3.07 0.60 0.15; O 0.58 -3.05 0.58; In -0.14 2.73 -1.66; O 1.94 1.98 -1.62; Zn 1.39 0.57 -3.01; O -0.67 -2.47 -2.32; O 0.93 -1.22 3.12", "its_own_atoms'_wavenumbers_cm⁻¹": [319, 186, 147], "trapped_electrons'_Kohn–Sham_level_from_the_conduction_edge_eV": {"r²SCAN": 0.3, "HSE06": -0.12, "DD-PBE0": -0.74, "HISS": -0.47, "HSE06, relaxed": -0.25}, "formation_energy_eV": {"r²SCAN": 4.28, "HSE06": 4.34, "DD-PBE0": 4.05, "HISS": 4.22, "HSE06, relaxed": 4.3}, "of_which_the_images'_correction_in_r²SCAN_eV": 0.09, "to_add_for_a_free_energy_eV": {"against": "1 bar of Cl₂ and 0.2 bar of O₂"}}], "between_the_charges'_forms_in_r²SCAN_Å": {"+1 and −1": 2.2}, "levels_from_the_conduction_edge_eV": {"(+1/−1)": {"r²SCAN": 1.61, "HSE06": 1.52, "DD-PBE0": 1.23, "HISS": 1.31, "HSE06, relaxed": 1.48}}, "stablest_of_these_charges_at_the_conduction_edge,_before_any_hop": {"r²SCAN": "+1", "HSE06": "+1", "DD-PBE0": "+1", "HISS": "+1", "HSE06, relaxed": "+1"}, "those_methods_agree_on_it": true, "formation_energy_of_this_site's_bare_vacancy,_before_any_settling_elsewhere,_by_charge_eV": {"+2": {"r²SCAN": 2.11, "HSE06": 2.35, "DD-PBE0": 2.97, "HISS": 3.52, "HSE06, relaxed": 2.43}, "0": {"r²SCAN": 2.88, "HSE06": 2.67, "DD-PBE0": 2.69, "HISS": 3.06, "HSE06, relaxed": 2.67}}, "energy_of_filling_it_from_½Cl₂,_with_electrons_at_the_conduction_edge_eV": {"from charge 0 to +1": {"r²SCAN": -1.82, "HSE06": -1.37, "DD-PBE0": -1.1, "HISS": -1.46, "HSE06, relaxed": -1.33}, "from charge +2 to +1": {"r²SCAN": -1.05, "HSE06": -1.05, "DD-PBE0": -1.38, "HISS": -1.91, "HSE06, relaxed": -1.09}}, "if_it_parts_into_that_vacancy_and_a_distant_ion": {"added_ions_compared_in_this_cell": 1, "formation_energy_of_the_lowest_at_−1_eV": {"r²SCAN": -0.37, "HSE06": -0.22, "DD-PBE0": -0.54, "HISS": -0.79, "HSE06, relaxed": -0.25}, "its_sum_with_the_neutral_vacancy's_eV": {"r²SCAN": 2.51, "HSE06": 2.45, "DD-PBE0": 2.15, "HISS": 2.27, "HSE06, relaxed": 2.42}, "that_sum_over_the_searched_form_at_−1_eV": {"r²SCAN": -1.77, "HSE06": -1.9, "DD-PBE0": -1.9, "HISS": -1.94, "HSE06, relaxed": -1.88}, "level_(+1/−1)_with_that_sum,_from_the_conduction_edge_eV": {"r²SCAN": 0.73, "HSE06": 0.57, "DD-PBE0": 0.28, "HISS": 0.33, "HSE06, relaxed": 0.54}, "note": "The bare vacancy is shallow in r²SCAN, so the band may take its electrons."}, "notes": ["At charge −1 the ion lies 2.3 Å from its site, so that form may be better seen as an added ion near a neutral vacancy.", "At charge −1, in r²SCAN, HSE06 and relaxed HSE06, the highest filled level lies over the conduction edge or within 0.3 eV of it, so in a larger cell the band may take its electrons.", "In r²SCAN, HSE06, DD-PBE0, HISS and relaxed HSE06 it's a shallow donor here, unless the ion can leave its site behind, and this form at −1 is at most metastable."], "note_on_the_runs": "A run of rough relaxations has up to four, with the time of all and the steps of the longest.", "run_times": ["rough r²SCAN relaxations of a search, in our DFT code, 29 runs (156 atoms): 119 to 2,321 s each on 4 vCPUs (AMD EPYC, Intel Xeon).", "relaxations with a learned potential, and not DFT (156 atoms): 6 s on one shared H100.", "r²SCAN relaxation and single point, in our DFT code, 2 runs (156 atoms): 136 to 169 s each on 8 vCPUs (AMD EPYC).", "single points in HSE06, DD-PBE0, HISS, with the search for lower states, in our DFT code, 2 runs (156 atoms): 39 to 44 s each on one H100.", "HSE06 relaxation and single point, in our DFT code, 2 runs (156 atoms): 20 to 21 s each on one H100.", "r²SCAN force constants by finite differences, in our DFT code, 3 runs (156 atoms): 160 to 317 s each on 8 vCPUs (AMD EPYC, Intel Xeon).", "the molecule Cl₂ in each method, with its modes, in our DFT code (2 atoms): 147 s on 8 vCPUs (AMD EPYC).", "the molecule O₂ in each method, in our DFT code (2 atoms): 65 s on one H200.", "rough r²SCAN relaxations of a search, in our DFT code (156 atoms): 45 s on 8 vCPUs (AMD EPYC).", "r²SCAN relaxation and single point, in our DFT code (156 atoms): 11 s on one H200.", "single points in HSE06, DD-PBE0, HISS, with the search for lower states, in our DFT code (156 atoms): 35 s on one H200.", "HSE06 relaxation and single point, in our DFT code (156 atoms): 19 s on one H200.", "single points in r²SCAN, HSE06, DD-PBE0, HISS, with the search for lower states, in our DFT code (156 atoms): 94 s on one H200.", "single points in HSE06, with the search for lower states, in our DFT code (156 atoms): 32 s on one H200."]}